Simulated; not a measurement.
{"material": "ZrO2 with V on 12.5% of the cation sites and N on 6.25% of the anion sites, stress-free", "wanted": "its permittivity, stiffness and piezoelectric constants", "series": ["Fluorite oxides with 4 V on cation sites and 4 N on anion sites, in a cell of 32 formula units, stress-free: the host changes", "ZrO2 with 4 X on cation sites and 4 N on anion sites, in a cell of 32 formula units, stress-free: the element X changes", "ZrO2 with n V on cation sites and n N on anion sites, in a cell of 32 formula units, stress-free: the number n changes"], "method": "Plane-wave PAW DFT in our DFT code, at 0 K, in a neutral periodic cell of 32 formula units, Zr28V4O60N4, with a smooth cutoff centred at 570 eV (510 in HSE06). Structures were searched with the learned potential PET-MAD, and relaxed on the forces of r²SCAN+rVV10. The cations are in one fixed quasi-random arrangement. Vacancies and guest anions are on the lowest sites that a search of each stress-free phase found. The search for the tetragonal phase leans against forms in which Hf and Zr lose their eighth bond, so such a form can lie lower. The cell's edges are relaxed and its angles held, but for the monoclinic one. Values in r²SCAN, PBEsol, LDA and HSE06 are each relaxed again in that functional, on its own lattice. Gaps are between the last filled and the first empty level on four k-points that include Γ, after a search for lower electronic states. Optical permittivities and Born charges are by perturbation theory, on k-points that our DFT code refines. The ions' harmonic response, the stiffness and the Berry phases are by finite differences on the k-point (¼, ¼, ¼), and in HSE06 on those four points.", "definitions": "Permittivities are relative and at fixed strain, stiffnesses are at fixed field, and piezoelectric constants are the proper ones. All are those of one domain, with no part from moving walls, hopping defects or a change of phase. Axes 1, 2 and 3 are x, y and z, which lie along or near each cell's a, b and c. In the polar phase a is the long axis, and c points along the polarisation as counted from the fluorite structure. The tetragonal phase has a cell like the fluorite's, and its fourfold axis is that of its largest shift, which is usually a. d33f is along c, with the plane across it clamped. A mean is a third of the trace. The effective polar frequency is that at which one vibration with all the Born charges' strength would give the ions' part of the permittivity. The shifts are means along axis 3, for a field or a strain along it, and linearity is tested only there. Coordinations are Hoppe's effective ones.", "known_errors": ["Mean errors of r²SCAN+rVV10 against measurements at room temperature, with marks that were set beforehand: monoclinic and polar fluorites' static permittivity, 17% on 4 values (mark 25%); bulk yttria-stabilised zirconia's static permittivity, 21% on 4 values (mark 20%) and 44% on 1 change with doping, which misses; doped tetragonal and cubic films' static permittivity, 41% on 6 values (mark 25%), which misses; yttria-stabilised zirconia's optical permittivity, 9% on 1 value (mark 10%).", "For HfO2 and its alloys alone, the sizes were off by these amounts: static permittivity −31 to +145% (8 values).", "For ZrO2 and its alloys alone, the sizes were off by these amounts: static permittivity −11 to +27% (6 values); optical permittivity +9% (1 value).", "Laboratories differ by up to about half on these permittivities. Stiffnesses, piezoelectric constants, strained films and uncompensated vacancies weren't checked against measurements.", "Against denser k-meshes, in one or two doped cells, the semilocal permittivities, stiffnesses and e33 moved by 0.2% at most, and the shears' e by under 2%, but the one k-point splits tetragonal HfO2's two equal principal values by up to 6%.", "In 16 polar cells VASP, along our DFT code's patterns of shifts, differed on average by 2.9% in the ions' part of ε33, 3.7% in e33 and 0.6% in C33.", "In 3 doped hafnias, the standard deviation between two or three quasi-random arrangements was 0 to 2% in the monoclinic phase's mean static permittivity, 1 to 5% in the polar one's, 18 to 39% in the tetragonal one's and 7 to 43% in e33.", "In 5 doped zirconias, the standard deviation between two or three quasi-random arrangements was 0 to 1% in the monoclinic phase's mean static permittivity, 1 to 10% in the polar one's, 2 to 7% in the tetragonal one's and 3 to 32% in e33."], "doubts": ["Some of these results are doubtful; see the notes after them."], "phases": {"polar orthorhombic (Pca2₁)": {"mean_static_permittivity": {"r²SCAN+rVV10": 29.6, "r²SCAN": 29.8, "PBEsol": 31.0, "LDA": 31.8, "HSE06": 28.4}, "static_permittivity_11_22_33": {"r²SCAN+rVV10": [21.5, 32.9, 34.6], "r²SCAN": [21.9, 33.0, 34.4], "PBEsol": [22.9, 35.0, 35.1], "LDA": [22.2, 35.8, 37.4], "HSE06": [21.3, 31.1, 32.8]}, "mean_optical_permittivity": {"r²SCAN+rVV10": 5.4, "r²SCAN": 5.36, "PBEsol": 5.93, "LDA": 5.94, "HSE06": 4.91}, "e33_C_per_m2": {"r²SCAN+rVV10": -1.67, "r²SCAN": -1.55, "PBEsol": -1.61, "LDA": -2.27, "HSE06": -1.57}, "e31_C_per_m2": {"r²SCAN+rVV10": -2.12, "r²SCAN": -2.09, "PBEsol": -2.09, "LDA": -3.21, "HSE06": -2.26}, "e32_C_per_m2": {"r²SCAN+rVV10": -1.6, "r²SCAN": -1.3, "PBEsol": -1.61, "LDA": -2.7, "HSE06": -1.17}, "e15_C_per_m2": {"r²SCAN+rVV10": -0.3, "r²SCAN": -0.32, "PBEsol": -0.3, "LDA": -0.47, "HSE06": -0.38}, "e24_C_per_m2": {"r²SCAN+rVV10": 0.83, "r²SCAN": 0.82, "PBEsol": 0.83, "LDA": 0.8, "HSE06": 0.72}, "d33_pm_per_V": {"r²SCAN+rVV10": -2.4, "r²SCAN": -2.7, "PBEsol": -2.2, "LDA": -1.3, "HSE06": -3.1}, "d31_pm_per_V": {"r²SCAN+rVV10": -6.4, "r²SCAN": -7.2, "PBEsol": -6.5, "LDA": -18.9, "HSE06": -8.9}, "d32_pm_per_V": {"r²SCAN+rVV10": -1.7, "r²SCAN": -0.3, "PBEsol": -2.1, "LDA": -7.9, "HSE06": 0.7}, "d15_pm_per_V": {"r²SCAN+rVV10": -7.2, "r²SCAN": -8.4, "PBEsol": -8.0, "LDA": -19.6, "HSE06": -10.8}, "d24_pm_per_V": {"r²SCAN+rVV10": 11.8, "r²SCAN": 12.2, "PBEsol": 12.6, "LDA": 8.2, "HSE06": 10.4}, "d33f_pm_per_V": {"r²SCAN+rVV10": -4.55, "r²SCAN": -4.31, "PBEsol": -4.61, "LDA": -7.73, "HSE06": -4.38}, "C11_C22_C33_GPa": {"r²SCAN+rVV10": [276, 366, 361], "r²SCAN": [258, 364, 352], "PBEsol": [268, 349, 345], "LDA": [265, 347, 360], "HSE06": [243, 371, 352]}, "C23_C13_C12_GPa": {"r²SCAN+rVV10": [136, 90, 120], "r²SCAN": [135, 79, 117], "PBEsol": [131, 91, 116], "LDA": [127, 95, 101], "HSE06": [134, 67, 114]}, "C44_C55_C66_GPa": {"r²SCAN+rVV10": [71, 41, 82], "r²SCAN": [69, 38, 77], "PBEsol": [66, 39, 78], "LDA": [70, 35, 89], "HSE06": [71, 35, 77]}, "Hill_bulk_and_shear_moduli_GPa": {"r²SCAN+rVV10": [185, 77], "r²SCAN": [177, 74], "PBEsol": [179, 73], "LDA": [163, 72], "HSE06": [170, 73]}, "gap_eV": {"r²SCAN+rVV10": 2.46, "r²SCAN": 2.47, "PBEsol": 2.16, "LDA": 2.07, "HSE06": 3.89}, "lattice_constants_A": {"r²SCAN+rVV10": [5.316, 5.033, 5.073], "r²SCAN": [5.341, 5.042, 5.087], "PBEsol": [5.298, 5.024, 5.06], "LDA": [5.238, 4.988, 5.021], "HSE06": [5.331, 5.025, 5.075]}, "what_explains_them_in_r²SCAN+rVV10": {"volume_per_cation_site_A3": 33.93, "density_g_per_cm3": 5.772, "by_element": {"V": {"coordination": 3.9, "bond_A": 1.804, "bader_charge_e": 2.2, "mean_born_charge_e": 4.77, "shift_against_O_pm_per_MV_per_cm": 0.57, "shift_against_O_pm_per_percent_of_strain": -0.37}, "Zr": {"coordination": 6.3, "bond_A": 2.131, "bader_charge_e": 2.68, "mean_born_charge_e": 5.48, "shift_against_O_pm_per_MV_per_cm": 1.28, "shift_against_O_pm_per_percent_of_strain": -1.21}, "O": {"coordination": 3.1, "bond_A": 2.101, "bader_charge_e": -1.32, "mean_born_charge_e": -2.71}, "N": {"coordination": 1.0, "bond_A": 1.658, "bader_charge_e": -1.23, "mean_born_charge_e": -2.44, "shift_against_O_pm_per_MV_per_cm": -0.2, "shift_against_O_pm_per_percent_of_strain": 0.59}}, "largest_shear_stress_that_the_held_shape_leaves_GPa": 0.6, "anions'_mean_polar_shift_A": 0.173, "vacancies'_and_guest_anions'_sites": [{"what": "N", "bonded_sites": ["V", "Zr", "Zr"], "nearest_dopant_A": 2.2}, {"what": "N", "bonded_sites": ["V", "V", "Zr", "Zr"], "nearest_dopant_A": 2.1}, {"what": "N", "bonded_sites": ["V", "Zr", "Zr"], "nearest_dopant_A": 2.2}, {"what": "N", "bonded_sites": ["V", "Zr", "Zr"], "nearest_dopant_A": 2.0}], "effective_polar_frequency_per_cm": 288, "ions'_part_of_the_permittivity_33": {"linear": 29.1, "between fields of ±1 MV/cm": 29.3}, "with_the_ions_clamped": {"e33_C_per_m2": 0.52, "C33_GPa": 435}, "ions'_part_of_e33_C_per_m2": {"linear": -2.18, "between strains of ±0.5%": -2.18}}}, "tetragonal (P4₂/nmc)": {"mean_static_permittivity": {"r²SCAN+rVV10": 37.0, "r²SCAN": 37.4, "PBEsol": 36.5, "LDA": 36.8, "HSE06": 34.7}, "static_permittivity's_principal_values": {"r²SCAN+rVV10": [20.2, 41.1, 49.8], "r²SCAN": [20.2, 40.9, 51.0], "PBEsol": [21.6, 39.8, 48.1], "LDA": [21.5, 41.1, 47.7], "HSE06": [20.2, 38.2, 45.7]}, "mean_optical_permittivity": {"r²SCAN+rVV10": 5.49, "r²SCAN": 5.45, "PBEsol": 6.03, "LDA": 6.07, "HSE06": 4.98}, "Hill_bulk_and_shear_moduli_GPa": {"r²SCAN+rVV10": [180, 56]}, "gap_eV": {"r²SCAN+rVV10": 2.43, "r²SCAN": 2.47, "PBEsol": 2.14, "LDA": 2.08, "HSE06": 3.84}, "lattice_constants_A": {"r²SCAN+rVV10": [5.257, 5.052, 5.062], "r²SCAN": [5.284, 5.065, 5.071], "PBEsol": [5.238, 5.046, 5.051], "LDA": [5.174, 5.004, 5.017], "HSE06": [5.276, 5.051, 5.056]}, "share_of_Hf_and_Zr_with_eight_bonds_of_those_that_vacancies_allow": {"r²SCAN+rVV10": 0.54, "r²SCAN": 0.43, "PBEsol": 0.43, "LDA": 0.64, "HSE06": 0.39}, "what_explains_them_in_r²SCAN+rVV10": {"volume_per_cation_site_A3": 33.61, "density_g_per_cm3": 5.827, "by_element": {"V": {"coordination": 4.1, "bond_A": 1.805, "bader_charge_e": 2.21, "mean_born_charge_e": 5.01, "shift_against_O_pm_per_MV_per_cm": 0.87}, "Zr": {"coordination": 6.3, "bond_A": 2.135, "bader_charge_e": 2.69, "mean_born_charge_e": 5.52, "shift_against_O_pm_per_MV_per_cm": 1.55}, "O": {"coordination": 3.0, "bond_A": 2.095, "bader_charge_e": -1.32, "mean_born_charge_e": -2.74}, "N": {"coordination": 1.1, "bond_A": 1.7, "bader_charge_e": -1.28, "mean_born_charge_e": -2.62, "shift_against_O_pm_per_MV_per_cm": -0.11}}, "largest_shear_stress_that_the_held_shape_leaves_GPa": 1.7, "anions'_mean_tetragonal_shift_along_a_b_c_A": [0.36, 0.01, 0.04], "vacancies'_and_guest_anions'_sites": [{"what": "N", "bonded_sites": ["V", "Zr", "Zr", "Zr"], "nearest_dopant_A": 2.1}, {"what": "N", "bonded_sites": ["V", "V", "Zr", "Zr"], "nearest_dopant_A": 2.1}, {"what": "N", "bonded_sites": ["V", "Zr", "Zr", "Zr"], "nearest_dopant_A": 2.1}, {"what": "N", "bonded_sites": ["V", "Zr", "Zr", "Zr"], "nearest_dopant_A": 2.1}], "effective_polar_frequency_per_cm": 257, "ions'_part_of_the_permittivity_33": {"linear": 37.6, "between fields of ±1 MV/cm": 37.9}}}, "monoclinic (P2₁/c)": {"mean_static_permittivity": {"r²SCAN+rVV10": 21.3, "r²SCAN": 21.8, "PBEsol": 22.4, "LDA": 26.2, "HSE06": 20.8}, "static_permittivity's_principal_values": {"r²SCAN+rVV10": [17.3, 22.7, 23.9], "r²SCAN": [17.7, 23.0, 24.6], "PBEsol": [18.1, 24.3, 24.8], "LDA": [17.3, 22.8, 38.5], "HSE06": [17.4, 21.8, 23.2]}, "mean_optical_permittivity": {"r²SCAN+rVV10": 5.22, "r²SCAN": 5.19, "PBEsol": 5.72, "LDA": 5.75, "HSE06": 4.76}, "Hill_bulk_and_shear_moduli_GPa": {"r²SCAN+rVV10": [200, 82]}, "gap_eV": {"r²SCAN+rVV10": 2.37, "r²SCAN": 2.4, "PBEsol": 1.99, "LDA": 2.01, "HSE06": 3.82}, "lattice_constants_A": {"r²SCAN+rVV10": [5.358, 5.117, 5.143], "r²SCAN": [5.375, 5.132, 5.153], "PBEsol": [5.332, 5.105, 5.15], "LDA": [5.275, 5.061, 5.123], "HSE06": [5.356, 5.125, 5.136]}, "what_explains_them_in_r²SCAN+rVV10": {"angles_deg": [90.0, 90.0, 98.1], "volume_per_cation_site_A3": 34.9, "density_g_per_cm3": 5.611, "by_element": {"V": {"coordination": 4.0, "bond_A": 1.809, "bader_charge_e": 2.19, "mean_born_charge_e": 4.7, "shift_against_O_pm_per_MV_per_cm": 0.53}, "Zr": {"coordination": 6.5, "bond_A": 2.133, "bader_charge_e": 2.67, "mean_born_charge_e": 5.39, "shift_against_O_pm_per_MV_per_cm": 0.65}, "O": {"coordination": 3.2, "bond_A": 2.106, "bader_charge_e": -1.31, "mean_born_charge_e": -2.67}, "N": {"coordination": 1.0, "bond_A": 1.654, "bader_charge_e": -1.21, "mean_born_charge_e": -2.39, "shift_against_O_pm_per_MV_per_cm": 0.07}}, "largest_shear_stress_that_the_held_shape_leaves_GPa": 0.9, "vacancies'_and_guest_anions'_sites": [{"what": "N", "bonded_sites": ["V", "Zr", "Zr"], "nearest_dopant_A": 2.0}, {"what": "N", "bonded_sites": ["V", "Zr", "Zr"], "nearest_dopant_A": 2.0}, {"what": "N", "bonded_sites": ["V", "Zr", "Zr"], "nearest_dopant_A": 2.0}, {"what": "N", "bonded_sites": ["V", "Zr", "Zr"], "nearest_dopant_A": 2.2}], "effective_polar_frequency_per_cm": 346, "ions'_part_of_the_permittivity_33": {"linear": 17.5, "between fields of ±1 MV/cm": 17.5}}}}, "changes": {"from": "ZrO2, stress-free", "the polar phase's mean static permittivity": {"r²SCAN+rVV10": 4.6, "r²SCAN": 4.0, "PBEsol": 4.6, "LDA": 7.3, "HSE06": 3.6, "methods_agree_on_the_sign": "yes"}, "the polar phase's e33, in C/m²": {"r²SCAN+rVV10": -0.01, "r²SCAN": -0.07, "PBEsol": -0.05, "LDA": -0.49, "HSE06": -0.16, "methods_agree_on_the_sign": "too close to tell"}, "the polar phase's d33 with its plane clamped, in pm/V": {"r²SCAN+rVV10": -0.12, "r²SCAN": -0.41, "PBEsol": -0.32, "LDA": -2.97, "HSE06": -0.82, "methods_agree_on_the_sign": "yes"}, "the tetragonal phase's mean static permittivity": {"r²SCAN+rVV10": -11.7, "r²SCAN": -19.4, "PBEsol": -15.0, "LDA": -3.4, "HSE06": -17.6, "methods_agree_on_the_sign": "yes"}, "the monoclinic phase's mean static permittivity": {"r²SCAN+rVV10": 1.5, "r²SCAN": 1.7, "PBEsol": 1.8, "LDA": 6.7, "HSE06": 1.6, "methods_agree_on_the_sign": "yes"}}, "r²SCAN+rVV10_structure_of_the_polar_phase": {"cell_A": [[10.632, 0.0, 0.0], [0.0, 10.066, 0.0], [0.0, 0.0, 10.146]], "fractional_positions": {"V": "0.9740 0.0097 0.9962; 0.7846 0.5130 0.7297; 0.4833 0.4936 0.4818; 0.5379 0.2252 0.2315", "Zr": "0.9799 0.9932 0.5059; 0.0104 0.7652 0.7644; 0.0172 0.7647 0.2523; 0.9849 0.4898 0.0015; 0.9963 0.5016 0.4999; 0.0144 0.2587 0.7554; 0.0067 0.2549 0.2531; 0.7554 0.9853 0.7520; 0.7652 0.9952 0.2416; 0.7257 0.7374 0.9858; 0.7338 0.7619 0.4958; 0.7649 0.4962 0.2586; 0.7386 0.2661 0.9991; 0.7425 0.2688 0.5169; 0.4883 0.9764 0.9844; 0.4903 0.0050 0.5006; 0.4925 0.7326 0.7267; 0.5177 0.7583 0.2512; 0.4781 0.4787 0.0237; 0.5192 0.2650 0.7573; 0.2658 0.0010 0.7532; 0.2699 0.9939 0.2471; 0.2372 0.7503 0.0057; 0.2333 0.7678 0.5086; 0.2679 0.4967 0.7588; 0.2579 0.4886 0.2610; 0.2363 0.2512 0.0047; 0.2300 0.2538 0.4950", "O": "0.8470 0.8489 0.8721; 0.8838 0.8564 0.6250; 0.8602 0.8602 0.3716; 0.9124 0.8841 0.1241; 0.9223 0.5919 0.8277; 0.9294 0.5984 0.3308; 0.8185 0.5921 0.0801; 0.8621 0.3561 0.8723; 0.9089 0.3637 0.6220; 0.8598 0.3597 0.3763; 0.8872 0.3574 0.1257; 0.9284 0.0878 0.8351; 0.8200 0.0984 0.5898; 0.9219 0.0973 0.3349; 0.8157 0.0960 0.0723; 0.5971 0.8606 0.8614; 0.6332 0.8886 0.6170; 0.6127 0.9042 0.3664; 0.6500 0.8791 0.1128; 0.6771 0.6224 0.8096; 0.5619 0.6458 0.5563; 0.6845 0.6662 0.3213; 0.5706 0.6419 0.0836; 0.5955 0.3709 0.9085; 0.6801 0.3768 0.6769; 0.6360 0.3777 0.1535; 0.6730 0.1377 0.8454; 0.5771 0.1623 0.5847; 0.6773 0.1685 0.3295; 0.3480 0.8592 0.8721; 0.3885 0.8761 0.6229; 0.3653 0.8666 0.3748; 0.4011 0.8531 0.1195; 0.4239 0.5977 0.8542; 0.3261 0.6327 0.6180; 0.4294 0.5967 0.3330; 0.3145 0.5850 0.0905; 0.3571 0.3554 0.8831; 0.4266 0.3997 0.6364; 0.3458 0.3873 0.4077; 0.3907 0.3405 0.1500; 0.4311 0.0955 0.8276; 0.3272 0.1086 0.5818; 0.4318 0.1190 0.3281; 0.3168 0.0824 0.0683; 0.0926 0.8966 0.9041; 0.1337 0.8961 0.6413; 0.1107 0.8966 0.3865; 0.1637 0.8630 0.1504; 0.1677 0.6548 0.8385; 0.0691 0.6616 0.5890; 0.1757 0.6483 0.3497; 0.0673 0.6479 0.0865; 0.1108 0.3928 0.8774; 0.1547 0.3931 0.6256; 0.1039 0.3857 0.3742; 0.1357 0.3788 0.1279; 0.1806 0.1615 0.8247; 0.0692 0.1548 0.5788; 0.1778 0.1558 0.3209", "N": "0.8136 0.5890 0.5853; 0.6062 0.4174 0.4197; 0.5663 0.1379 0.1002; 0.0602 0.1248 0.0691"}}, "notes_on_the_results": {"doubts": ["In r²SCAN+rVV10, r²SCAN and HSE06 the polar cell lies 26 to 30% of the way from the pure phase to the tetragonal phase, so its piezoelectric constants can be far from an undistorted one's.", "Of two searches for the stress-free polar phase, before any neutral vacancy was added, the less distorted cell was kept, which lay 26% of the way to another phase or variant. The other, at 28%, was 5 meV per formula unit lower in r²SCAN+rVV10.", "In every method the tetragonal cell has distorted with the cell's own period, and only 39 to 64% of the Hf and Zr that could have eight bonds keep them. That can halve its permittivity."]}, "run_times": ["one phase's search with PET-MAD, and its r²SCAN+rVV10 relaxations in our DFT code, 6 runs (96 atoms): 913 to 4,863 s each on 8 vCPUs (Intel Xeon).", "r²SCAN+rVV10 relaxations and responses to fields and strains, for 3 phases, in our DFT code (96 atoms): 7,818 s on 16 vCPUs (Intel Xeon).", "the phases relaxed again in r²SCAN, in our DFT code, with steps from PET-MAD (96 atoms): 258 s on 8 vCPUs (Intel Xeon).", "r²SCAN relaxations and responses to fields and strains, for 3 phases, in our DFT code (96 atoms): 1,367 s on 16 vCPUs (AMD EPYC).", "the phases relaxed again in PBEsol, in our DFT code, with steps from PET-MAD (96 atoms): 121 s on 8 vCPUs (Intel Xeon).", "PBEsol relaxations and responses to fields and strains, for 3 phases, in our DFT code (96 atoms): 2,007 s on 16 vCPUs (Intel Xeon).", "the phases relaxed again in LDA, in our DFT code, with steps from PET-MAD (96 atoms): 219 s on 8 vCPUs (Intel Xeon).", "LDA relaxations and responses to fields and strains, for 3 phases, in our DFT code (96 atoms): 1,416 s on 16 vCPUs (Intel Xeon).", "HSE06 relaxations and responses to fields and strains, for 3 phases, in our DFT code (96 atoms): 14,782 s on 16 vCPUs (Intel Xeon)."]}